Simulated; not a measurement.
{"formula": "Rb3LiPb2F9", "space_group": "P-3m1", "property": "relaxed structure and formation energy", "method": {"name": "r²SCAN", "program": "dft", "known_error": "On oxides and halides in our tests, it missed measured formation enthalpies by 0.07 eV per atom and volumes by 1% on average. Its competing phases and elements may have used any of our builds. Put on one zero, their energies agreed within 0.13 meV per atom in nine of ten, but about one magnetic run in fifty ended in another state."}, "notes": ["A learned potential took the relaxation's first steps, and DFT finished it. No distortion of lower symmetry was looked for, except any that an order of spins or orbitals brings, so the crystal may be unstable against one.", "The values with spin–orbit coupling rest on a further run, with no atom moved. All the others leave it out. In our tests on four compounds of Pb, formation energies lay 0.12 eV per atom below measured enthalpies on average without the coupling, and 0.03 below with it.", "The hull is built from a list of measured and predicted phases of these elements, in the same method. Most of those were relaxed by a learned potential and then loosely by DFT, which in a few left the potential's cell as it was.", "Without spin–orbit coupling, which lowers free atoms of Tl, Pb, Bi and Po, the cohesive energy is too high.", "The states at the Fermi level are averaged over about 0.1 eV.", "A label such as Rb1 counts that element's sites, in the structure's order.", "The formation energy is relative to bcc Rb, bcc Li, fcc Pb and F₂ molecules.", "Our list of phases has no other structure of this formula, so none was compared."], "caution": "Some of these results are doubtful; see the notes after them.", "structure": {"cell": {"a": 6.259, "c": 7.869}, "sites": [["Rb", "1a", 0, 0, 0], ["Rb", "2d", "1/3", "2/3", 0.3496], ["Li", "1b", 0, 0, 0.5], ["Pb", "2d", "1/3", "2/3", 0.8101], ["F", "3e", 0.5, 0, 0], ["F", "6i", 0.1592, 0.8408, 0.6514]], "relaxed_in": "r²SCAN", "before_relaxation": {"source": "a calculated one from the Alexandria database", "space_group": "P-3m1", "cell": {"a": 6.385, "c": 7.997}, "sites": [["Rb", "1a", 0, 0, 0], ["Rb", "2d", "1/3", "2/3", 0.3511], ["Li", "1b", 0, 0, 0.5], ["Pb", "2d", "1/3", "2/3", 0.8126], ["F", "3e", 0.5, 0, 0], ["F", "6i", 0.1607, 0.8393, 0.6532]]}}, "values": {"formation_energy_eV_per_atom": -2.681, "energy_above_hull_meV_per_atom": 81, "cohesive_energy_eV_per_atom": 3.84, "band_gap_eV": 0.0, "states_at_fermi_level_per_eV_per_atom": 0.28, "unenhanced_sommerfeld_coefficient_mJ_per_K2_per_mol_of_atoms": 0.66, "density_g_per_cm3": 5.28, "volume_Å3_per_atom": 17.8, "magnetic_order": "none", "formation_energy_with_spin_orbit_eV_per_atom": -2.636, "band_gap_with_spin_orbit_eV": 0.0, "states_at_fermi_level_with_spin_orbit_per_eV_per_atom": 0.28, "dimensions_of_bonding": 3, "is_polar": false, "nearest_neighbours_Å": {"Li–F": 2.1, "Pb–F": 2.26, "Rb–F": 3.03}, "neighbours": {"Rb1": "12 F (6 at 3.13 and 6 at 3.24 Å) [RbF₁₂ cuboctahedron]", "Rb2": "12 F (3 at 3.03, 6 at 3.13 and 3 at 3.29 Å) [RbF₁₂ cuboctahedron]", "Li": "6 F at 2.10 Å [LiF₆ octahedron]", "Pb": "6 F (3 at 2.26 and 3 at 2.34 Å) [PbF₆ octahedron, angles 84 to 92°]", "F1": "2 Pb at 2.34 Å (180° apart) and 4 Rb (2 at 3.13 and 2 at 3.29 Å)", "F2": "1 Li at 2.10 Å, 1 Pb at 2.26 Å and 4 Rb (1 at 3.03, 2 at 3.13 and 1 at 3.24 Å)"}, "shortest_distances_of_other_pairs_Å": {"Rb–Pb": 3.62, "Rb–Li": 3.8}, "lowest_mixture_of_other_formulas": [{"formula": "Rb2PbF5", "space_group": "Pmc2_1", "share_of_atoms": 0.533, "formation_energy_eV_per_atom": -2.694, "structure_is_by_analogy": true}, {"formula": "RbPbF3", "space_group": "Pnma", "share_of_atoms": 0.333, "formation_energy_eV_per_atom": -2.706, "structure_is_by_analogy": true}, {"formula": "LiF", "space_group": "Fm-3m", "share_of_atoms": 0.133, "formation_energy_eV_per_atom": -3.171, "structure_is_from": "the Materials Project"}], "energy_above_that_mixture_meV_per_atom": 81}, "notes_on_the_results": {"notes": ["Through its 6 F, Li shares corners with 6 Pb. Through its 6 F, Pb shares corners with 3 Li and 3 Pb (Pb–F–Pb 180°). That count leaves out Rb.", "No moments survive from a start with parallel spins.", "Its Fermi level lies about 0.4 eV below a gap of about 4.6 eV, with 1 hole between them for every 15 atoms.", "In our runs, under 1% of the halogen-rich crystals that began from a measured structure were metals without moments. So the real crystal may distort, split its valences or take moments, and have a gap, though HSE06 seldom opened one in such a metal's own structure."]}, "run_times": {"relaxation_and_ground_state": ["The learned potential PET-MAD, first guess at the structure, which DFT may not use (15 atoms): 17 s on 4 vCPUs (Intel Xeon).", "r²SCAN single point, 3 runs (15 atoms): from 17 s (135 k-points, light settings) to 25 s (135 k-points, spin-polarised, light settings) on 4 vCPUs (Intel Xeon), summing to 64 s.", "r²SCAN single point (15 atoms, 448 k-points): 6 s on 16 vCPUs (AMD EPYC).", "r²SCAN relaxation (15 atoms, 144 k-points, 5 steps): 15 s on 16 vCPUs (Intel Xeon).", "r²SCAN single point with band energies (15 atoms, 240 k-points, bands at 117 k-points): 8 s on 16 vCPUs (Intel Xeon).", "r²SCAN single point with density of states (15 atoms, 100 k-points, 800-point k-mesh for the density of states): 14 s on 16 vCPUs (Intel Xeon).", "r²SCAN+SOC single point with density of states (15 atoms, 100 k-points, 800-point k-mesh for the density of states): 29 s on 16 vCPUs (Intel Xeon).", "Together these used 25 vCPU-minutes."]}}